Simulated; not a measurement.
{"formula": "Tl3O(OH)", "space_group": "C2/m", "property": "refractive index and optical absorption", "method": {"name": "r²SCAN+rVV10 by independent particles, moved to HSE06's gap, without excitons, local fields, phonons or spin–orbit coupling", "program": "dft", "known_error": "In our tests on 54 crystals with direct gaps over 1.2 eV, it missed the refractive index measured below the gap by 3% on average, while Abbe numbers were about a quarter too high, and absorption near the edge was often only half the measured."}, "notes": ["Local fields would lower the index and the absorption most for light polarised perpendicular to its chains. If p, d or f levels of Tl form a band edge, spin–orbit coupling mixes them, which can brighten a weak or forbidden transition, though not one that parity forbids.", "The onsets share the error of HSE06's gap. In our tests on 150 semiconductors to which it gave 1 to 4 eV, HSE06 missed the measured gap by 0.3 eV on average, and was up to about 1 eV too narrow in ionic ones.", "Coordinates of k are in the reciprocal axes of the conventional cell."], "caution": "The crystal's structure or ground state is in some doubt; see the notes after the results.", "values": {"refractive_index_at_long_wavelengths": 2.67, "electronic_permittivity": 7.14, "refractive_index_at_589_nm": 2.95, "refractive_index_at_589_nm_by_polarisation": {"along b": 2.73, "along c": 2.87, "perpendicular to the bc plane": 3.23}, "birefringence_at_long_wavelengths": 0.095, "birefringence_at_589_nm": 0.498, "abbe_number": null, "onset_of_direct_absorption_at_1_per_μm_eV": 1.49, "onset_above_band_gap_eV": 0.28, "onset_of_direct_absorption_at_10_per_μm_eV": 2.12, "direct_absorption_at_589_nm_per_μm": 9.9, "efficiency_of_an_ideal_solar_cell_0.5_μm_thick_by_direct_absorption_percent": 24.4}, "structure": {"cell": {"a": 21.608, "b": 3.536, "c": 6.962, "beta": 111.46}, "sites": [["Tl", "4i", 0.071, 0, 0.1862], ["Tl", "4i", 0.2347, 0, 0.2289], ["Tl", "4i", 0.4252, 0, 0.2836], ["O", "4i", 0.197, 0, 0.5378], ["O", "4i", 0.4613, 0, 0.6466], ["H", "4i", 0.1577, 0, 0.5729]], "relaxed_in": "r²SCAN+rVV10", "starting_structure": "a calculated one from the Alexandria database"}, "ground_state": {"method": "r²SCAN+rVV10", "program": "dft", "energy_above_hull_meV_per_atom": 62, "magnetic_order": "none"}, "notes_on_the_results": {"notes": ["Every transition is moved up by 0.38 eV, which makes the least direct gap 1.49 eV, as in HSE06. The band gap in HSE06 is 1.21 eV, and without phonons nothing is absorbed between the two.", "The transition across r²SCAN+rVV10's least direct gap, at the zone-boundary point k = (0.5, 0.5, −0.5), is weak: its Kane energy 2|p|²/m is 0.37 eV, as a mean over polarisations. The first transition at that point whose mean Kane energy is 1 eV or more lies 1.28 eV higher.", "The polarisations' onsets lie close together: their spread, from where one reaches 1 per μm to where all do, is 0.04 eV.", "Up to 8 eV, the mean ε₂, smoothed by 0.1 eV, has peaks of 7.7 at 3.3 eV and 8.4 at 4.3 eV.", "Light of 589 nm lies above the direct gap, so the index there is the real part of a complex one, which we haven't tested and which can change fast with the wavelength. The mean index doesn't rise from 656 nm to 486, where it is 3.08 and 3.03, so it has no Abbe number.", "Sunlight (AM1.5G) offers 39.4 mA/cm² above the band gap of 1.21 eV, of which a film 500 nm thick on a mirror, with no reflection at its front, absorbs 29.1 by direct transitions. With only the radiative loss of a perfect absorber with that gap, a film's efficiency would be 24.4%.", "The remaining notes are on the crystal's structure and ground state.", "At its size, the gap in r²SCAN+rVV10 is typically 20 to 40% too narrow, by our tests, and can be under half the real one."]}, "run_times": {"this_property": ["HSE06 single point with band energies (12 atoms, 80 k-points, bands at 4 k-points): 46 s on 16 vCPUs (AMD EPYC).", "r²SCAN+rVV10 single point with independent-particle optics (12 atoms, 160 k-points, 80-point k-mesh for the optics, 100 bands, k·p interpolation between the k-points): 30 s on 16 vCPUs (AMD EPYC).", "r²SCAN+rVV10 single point with independent-particle optics (12 atoms, 160 k-points, 1 k-point for the optics, 18 empty bands): 16 s on 16 vCPUs (Intel Xeon).", "Together these used 25 vCPU-minutes."]}}